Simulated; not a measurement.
{"formula": "Gd3SbO3", "space_group": "C2/m", "property": "lattice thermal conductivity", "of": {"temperature_K": 300}, "method": {"name": "the phonons' Boltzmann equation with three-phonon, four-phonon and isotope scattering but none by spins, and wave-like tunnelling between branches, on forces from r²SCAN", "program": "The DFT code, phono3py 4.13 and FourPhonon 1.3, with our own scripts for the force constants", "known_error": "In our test of r²SCAN near 300 K on 44 crystals that are bonded in three dimensions, it lay typically 13% above single crystals' measured values and 50% above polycrystals', and one in ten was off by a factor of 2. None of those was a metal or a magnet, or held hydrogen."}, "notes": ["The conductivity is a mean over directions, for the perfect lattice as it is at 0 K, whether or not that survives to this temperature.", "The force constants were fitted to the forces in 50 randomly displaced supercells, with Born charges found by perturbation theory with PBEsol, on the crystal as relaxed in that.", "The strongest bonds set the cubic forces' share, which says little of a loosely held atom.", "The carriers' medians are weighted by the heat that each mode carries, and that of the free path needn't be the product of the other two. These medians follow whichever modes still carry the heat, so more scattering can raise them.", "Branches are counted from the lowest at each wavevector.", "The phonons' mesh has 650 wavevectors, and a listed mode's share of the heat is that of all its equivalent wavevectors together. The modes nearest Γ also stand for the longer waves that the mesh misses, so their shares, and those of the lowest frequencies, depend on the mesh.", "Tunnelling between branches is in the conductivity, and is left out of the shares of the heat and of the medians.", "An element's sites are numbered in the order in which the structure lists them.", "The heat capacity and the diffusivity too are the vibrations' alone.", "Wavevectors q are in the reciprocal axes of the conventional cell.", "The values leave out spin–orbit coupling.", "The remaining notes are on the crystal's structure and ground state.", "r²SCAN can choose the wrong magnetic order, or give one to a crystal that really has none."], "values": {"conductivity_W_per_m_K": 2.6, "conductivity_by_axis_W_per_m_K": {"a": 2.1, "b": 3.6, "c": 2.0}, "principal_conductivities_W_per_m_K": [1.9, 2.1, 3.6], "isotopically_pure_conductivity_W_per_m_K": 2.6, "conductivity_in_100_nm_grains_W_per_m_K": 1.9, "conductivity_by_axis_within_one_100_nm_grain_W_per_m_K": {"a": 1.5, "b": 2.8, "c": 1.5}, "frequency_below_which_heat_is_carried_in_100_nm_grains_cm-1": {"50%": 59, "90%": 162}, "percent_of_heat_by_the_lowest_three_branches_in_100_nm_grains": 50, "lattice_thermal_diffusivity_mm2_per_s": 1.4, "isochoric_heat_capacity_MJ_per_m3_K": 1.9, "heat_carriers": {"median_free_path_nm": 22, "median_speed_km_per_s": 2.1, "median_lifetime_ps": 10, "percent_of_heat_capacity_that_carries_half_the_heat": 1.1}, "frequency_below_which_heat_is_carried_cm-1": {"50%": 48, "90%": 134}, "percent_of_heat_by_frequency_cm-1": {"0 to 25": 15, "25 to 50": 37, "50 to 75": 19, "75 to 100": 10, "100 to 125": 8, "125 to 150": 2, "150 to 175": 3, "175 to 200": 1, "200 to 225": 0, "over 225": 5}, "percent_of_heat_by_branch": {"1": 18, "2": 21, "3": 23, "4": 5, "5": 4, "6": 3, "7 to 42": 27}, "modes_that_carry_the_most_heat": [{"branch": 3, "at": "q = (0, 1/13, 0)", "equivalent_wavevectors": 2, "frequency_cm-1": 31, "speed_km_per_s": 4.7, "lifetime_ps": 48, "percent_of_heat": 4.4}, {"branch": 3, "at": "q = (1/5, 1/13, 0)", "equivalent_wavevectors": 4, "frequency_cm-1": 40, "speed_km_per_s": 4.4, "lifetime_ps": 22, "percent_of_heat": 2.8}, {"branch": 3, "at": "q = (1/5, 0, −1/5)", "equivalent_wavevectors": 2, "frequency_cm-1": 27, "speed_km_per_s": 4.2, "lifetime_ps": 42, "percent_of_heat": 2.6}, {"branch": 2, "at": "q = (1/5, 1/13, −1/5)", "equivalent_wavevectors": 4, "frequency_cm-1": 22, "speed_km_per_s": 2.3, "lifetime_ps": 53, "percent_of_heat": 1.8}, {"branch": 3, "at": "q = (1/5, 1/13, −1/5)", "equivalent_wavevectors": 4, "frequency_cm-1": 40, "speed_km_per_s": 4.3, "lifetime_ps": 15, "percent_of_heat": 1.8}, {"branch": 3, "at": "q = (1/5, 0, 0)", "equivalent_wavevectors": 2, "frequency_cm-1": 26, "speed_km_per_s": 4.4, "lifetime_ps": 25, "percent_of_heat": 1.6}, {"branch": 3, "at": "q = (0, 1/13, 1/5)", "equivalent_wavevectors": 4, "frequency_cm-1": 41, "speed_km_per_s": 4.2, "lifetime_ps": 14, "percent_of_heat": 1.5}, {"branch": 3, "at": "q = (2/5, 1/13, −1/5)", "equivalent_wavevectors": 4, "frequency_cm-1": 52, "speed_km_per_s": 3.9, "lifetime_ps": 17, "percent_of_heat": 1.3}], "heat_capacity_weighted_anharmonic_linewidth_percent_of_frequency": 3.1, "cubic_forces_at_classical_thermal_displacements_percent_of_harmonic": 17, "four_phonon_percent_of_heat_carrying_phonons_scattering": 12, "tunnelling_percent_of_conductivity": 9}, "structure": {"cell": {"a": 13.265, "b": 3.913, "c": 11.856, "beta": 118.58}, "sites": [["Gd", "4i", 0.1195, 0, 0.4423], ["Gd", "4i", 0.1286, 0, 0.8995], ["Gd", "4i", 0.3442, 0, 0.7932], ["Sb", "4i", 0.3796, 0, 0.3188], ["O", "4i", 0.0632, 0, 0.1969], ["O", "4i", 0.3105, 0, 0.5903], ["O", "4i", 0.338, 0, 0.9869]], "relaxed_in": "r²SCAN", "starting_structure": "a measured one from the Crystallography Open Database"}, "ground_state": {"method": "r²SCAN", "program": "dft", "energy_above_hull_meV_per_atom": 13, "magnetic_order": "antiferromagnetic"}, "notes_on_the_results": {"notes": ["The direction of the lowest principal value lies 2° from the normal to a and b.", "The forces are those of the antiferromagnetic state that was calculated, at 0 K. Its spins then have less symmetry than the crystal, so the fit averages the force constants over their domains, and misses the harmonic forces by 0.5%. Heat that the spins carry is left out, and so is their scattering of phonons. That scattering would lower the lattice's part, above all where the spins are disordered. In our test at 300 K, MnF₂, MnO and MnTe, and NiO and Fe₂O₃ with a U, came out at 0.7 to 1.4 times their measured conductivities, but Cr₂O₃ at 3.4 times.", "The conductivity would be 14% higher without four-phonon scattering, and unchanged in the relaxation-time approximation.", "Our own correction for the longest sound waves, which phono3py's mesh samples poorly, gives 12% of the conductivity.", "The grains' walls are taken to scatter every phonon. The conductivity in grains includes 0.23 W/(m K) of tunnelling, which was calculated again with the walls' scattering added to the modes' widths. The values by axis within one grain include tunnelling.", "Tunnelling isn't calculated again for the mean values without four-phonon scattering and with one isotope of each element, but is held at 0.23 W/(m K).", "By the fitted force constants, the lowest optical mode at Γ is 51 cm⁻¹, with 80% of its kinetic energy on Gd (44% on Gd3 and 31% on Gd2) and 17% on Sb; and the lowest mode of the waves that double the cell, at q = (0, 0, 1/2), is 34 cm⁻¹, moving the atoms mostly along a, with 81% of its kinetic energy on Gd (40% on Gd3 and 35% on Gd2) and 13% on Sb. Under 40 cm⁻¹ the fit can be off by tens of cm⁻¹, and can hide a weak instability. A mode can be low because its atoms are heavy, so these shares needn't show which atom is held most loosely.", "A separate calculation of its harmonic spectrum, by frozen waves, found no imaginary mode at its own wavevectors.", "The remaining notes are on the crystal's structure and ground state.", "At its size, the gap in r²SCAN is typically 20 to 40% too narrow, by our tests, and can be under half the real one."]}, "run_times": {"this_property": ["Drawing of randomly displaced supercells: 2 s on 4 vCPUs (AMD EPYC).", "r²SCAN single point, 54 runs (spin-polarised): from 44 s (84 atoms, 4 k-points) to 5.6 min (140 atoms, 2×2×2 k-mesh) on 16 vCPUs, summing to 2.2 h.", "PBEsol single point, 3 runs (28 atoms, spin-polarised): from 13 s (18 k-points) to 48 s (96 k-points) on 16 vCPUs (AMD EPYC), summing to 97 s.", "PBEsol relaxation (28 atoms, 40 k-points, spin-polarised, 6 steps): 52 s on 16 vCPUs (AMD EPYC).", "PBEsol single point with band energies, 2 runs (28 atoms, 90 k-points, spin-polarised): 49 s (bands at 23 k-points) and 1.8 min (bands at 145 k-points) on 16 vCPUs (AMD EPYC).", "PBEsol DFPT permittivity and Born charges with their ground state (28 atoms, 90 k-points, 162-point k-mesh for the density and further k-points of its own for the field's response, spin-polarised): 23 min on 32 vCPUs (Intel Xeon).", "phono3py and FourPhonon, phonon Boltzmann transport with three-phonon scattering and randomly sampled four-phonon processes, after a fit of force constants to given forces (14 atoms, 650 three-phonon q-points): 5.2 min on 16 vCPUs (Intel Xeon).", "Together these used 50 vCPU-hours."]}}